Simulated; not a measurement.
{"formula": "CsGeI3", "space_group": "R3m", "property": "relaxed structure and ground state", "method": {"name": "LAK", "program": "VASP 6.6.1", "in_general": "The crystal is relaxed with density functional theory in VASP, a plane-wave PAW code, using LAK, a meta-GGA functional, with spin. DFT starts from a learned potential's guess (PET-MAD or PET-OMat) where that lies near the starting structure, and from the starting structure too where the guess goes far. A few collinear magnetic orders are tried wherever a moment survives, and the relaxation keeps the starting symmetry unless such an order lowers it. All this is at 0 K, for perfectly ordered crystals, without zero-point energy, spin–orbit coupling, a Hubbard U or long-range dispersion forces. VASP gives the energies, forces and stresses, and our own optimiser moves the atoms and the cell, with the stress corrected for the finite cutoff.", "caveats": ["Spin–orbit coupling, which is left out, may narrow this gap. In our tests on 207 iodides, pooled over methods from PBE and r²SCAN to hybrids and G₀W₀, it took 0.2 eV off the gap in the median, and up to 0.5."]}, "structure": {"cell": {"a": 8.483, "c": 11.286}, "sites": [["Cs", "3a", 0, 0, 0], ["Ge", "3a", 0, 0, 0.4826], ["I", "9b", 0.1649, 0.8351, 0.3638]], "relaxed_in": "LAK", "starting_structure": "a measured one from the Crystallography Open Database", "before_relaxation": {"space_group": "R3m", "cell": {"a": 8.358, "c": 10.61}, "sites": [["Cs", "3a", 0, 0, 0], ["Ge", "3a", 0, 0, 0.4706], ["I", "9b", 0.1639, 0.8361, 0.3391]]}}, "values": {"volume_Å3_per_atom": 46.89, "density_g_per_cm3": 4.15, "formation_energy_eV_per_atom": -0.884, "band_gap_eV": 1.43, "least_direct_gap_eV": 1.43, "magnetic_order": "none"}, "measured": ["Measured at an unlisted temperature: a = 8.358 Å and c = 10.610 Å (Stoumpos et al., Journal of the American Chemical Society, 2015; COD 4123710). The relaxed volume is 9.6% larger. In the measured cell, the relaxed fractional coordinates put every atom within 0.19 Å of its measured place."], "notes_on_the_results": {"notes": ["Relaxed CsGeI₃: space group R3m, 5 atoms in the primitive cell, 46.89 Å³ per atom, 4.15 g/cm³", "Neighbours: Cs has 12 I (3 at 4.22, 6 at 4.26 and 3 at 4.77 Å) [CsI₁₂ cuboctahedron]. Ge has 6 I (3 at 2.77 and 3 at 3.46 Å) [GeI₃ trigonal pyramid]. I has 2 Ge at 2.77 and 3.46 Å (165° apart) and 4 Cs (1 at 4.22, 2 at 4.26 and 1 at 4.77 Å).", "Formation energy: −0.884 eV per atom, from bcc Cs (space group Im-3m), Ge (space group Fd-3m) and solid I₂ (space group Cmce).", "Magnetism: no moments survive from a start with parallel spins.", "Band gap (LAK): 1.43 eV, direct, at the zone-boundary point k = (0, 0, 1.5). Spin–orbit coupling, which is left out, may narrow this gap. In our tests on 207 iodides, pooled over methods from PBE and r²SCAN to hybrids and G₀W₀, it took 0.2 eV off the gap in the median, and up to 0.5. Here k is in the reciprocal axes of the conventional cell."]}, "run_times": {"this_calculation": ["VASP, LAK single point (5 atoms, 3×3×3 k-mesh, spin-polarised, light settings): 67 s on 4 vCPUs (AMD EPYC).", "The learned potential PET-OMat, finite-difference Hessian to precondition DFT's relaxation, 2 runs (5 atoms): 10 to 11 s each on 4 vCPUs (AMD EPYC).", "VASP, LAK relaxation, 2 runs (5 atoms): 3.0 min (3×3×3 k-mesh, 6 steps) and 9.2 min (108 k-points, 9 steps) on 4 vCPUs (AMD EPYC).", "VASP, LAK single point with band energies (5 atoms, 50 k-points, bands at 39 k-points): 3.3 min on 4 vCPUs (AMD EPYC).", "Together these used 68 vCPU-minutes."]}}